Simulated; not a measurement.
{"formula": "Ag3Mg2RuO6", "space_group": "C2/m", "property": "phonon spectrum", "method": {"name": "harmonic phonons by finite displacements in r²SCAN", "program": "Our DFT code for the forces and phonopy 4.13 for the interpolation, with our own scripts for the force constants and sums", "known_error": "In our tests of r²SCAN, 11 of 136 crystals with a measured structure had an imaginary mode, and in 7 crystals whose lowest mode was at 20i to 73i cm⁻¹, VASP's lay within 9 cm⁻¹ of it."}, "notes": ["The force constants are from frozen waves at 6 distinct wavevectors, on a superlattice that is at least 10 Å across.", "The LO–TO splitting is from Born charges and ε∞ found by perturbation theory in our DFT code with PBEsol+U, on the crystal as relaxed in PBEsol+U, with a U of 3.5 eV on Ru, so the longitudinal modes and the highest frequency are less sure than the rest.", "The zone's boundary is listed only where a wave doubles the cell.", "The dispersion's lines are in the reciprocal axes of the conventional cell, and run from Γ up to the wave that doubles the primitive cell. A point with * is interpolated, which is least sure for the lowest branches, and can make a real mode imaginary. At ζ = 0 the longitudinal modes have their shift for that direction.", "A negative frequency is an imaginary one.", "Wavevectors q are in the reciprocal axes of the conventional cell. After ≡ comes the shortest equivalent one.", "The remaining notes are on the crystal's structure and ground state.", "r²SCAN can choose the wrong magnetic order, or give one to a crystal that really has none."], "caution": "Some of these results are doubtful; see the notes after them.", "structure": {"cell": {"a": 5.283, "b": 8.993, "c": 6.422, "beta": 113.26}, "sites": [["Ag", "2a", 0, 0, 0], ["Ag", "4g", 0, 0.3306, 0], ["Mg", "4h", 0, 0.3341, 0.5], ["Ru", "2c", 0, 0, 0.5], ["O", "4i", 0.4003, 0, 0.6832], ["O", "8j", 0.0752, 0.1587, 0.3218]], "relaxed_in": "r²SCAN", "starting_structure": "a calculated one from the Alexandria database"}, "values": {"has_imaginary_modes": true, "most_imaginary_frequency_cm-1": -80, "most_imaginary_at": "q = (0, 0, 1/2)", "highest_frequency_cm-1": 626, "optical_frequencies_at_gamma_cm-1": [9, 22, 69, 78, 90, 95, 96, 104, 174, 208, 214, 281, 299, 321, 323, 335, 341, 357, 359, 370, 379, 383, 401, 420, 441, 459, 470, 476, 478, 492, 503, 527, 609], "frequencies_at_zone_boundary_cm-1": {"q = (0, 0, 1/2)": [-80, 15, 16, 27, 71, 79, 91, 92, 100, 109, 138, 156, 213, 218, 281, 294, 318, 328, 332, 350, 356, 361, 367, 368, 389, 406, 413, 447, 459, 466, 483, 483, 492, 500, 610, 626], "q = (1, 0, 1/2) ≡ (0, 1, 1/2)": [42, 44, 48, 71, 76, 88, 100, 104, 118, 139, 162, 179, 196, 216, 224, 274, 296, 325, 337, 339, 348, 358, 373, 399, 402, 424, 427, 436, 457, 471, 497, 501, 529, 532, 545, 610], "q = (1/2, 1/2, 0)": [42, 51, 54, 63, 64, 81, 88, 97, 100, 140, 165, 187, 191, 213, 218, 266, 270, 315, 322, 342, 344, 354, 364, 390, 419, 425, 438, 442, 463, 465, 489, 503, 518, 528, 566, 615], "q = (1, 0, 0) ≡ (0, 1, 0)": [43, 43, 49, 49, 68, 85, 89, 95, 100, 138, 140, 156, 186, 198, 221, 277, 298, 306, 334, 338, 339, 345, 372, 385, 414, 419, 441, 453, 464, 468, 481, 499, 514, 520, 584, 617], "q = (1/2, 1/2, 1/2)": [44, 51, 54, 66, 73, 94, 99, 107, 113, 133, 162, 184, 197, 215, 222, 264, 307, 317, 324, 327, 346, 350, 364, 401, 416, 421, 441, 456, 456, 466, 477, 499, 504, 528, 567, 614]}, "dispersion_cm-1": {"(ζ, 0, 0)": {"ζ = 0": [0, 0, 0, 22, 40, 70, 78, 90, 95, 96, 104, 174, 212, 214, 281, 299, 322, 323, 335, 341, 357, 359, 370, 379, 401, 420, 441, 448, 459, 476, 478, 492, 503, 503, 581, 609], "ζ = 1/2*": [36, 51, 55, 61, 81, 83, 85, 93, 101, 135, 166, 176, 191, 203, 222, 274, 278, 306, 319, 338, 360, 368, 374, 387, 397, 416, 434, 452, 452, 473, 476, 504, 528, 544, 554, 616], "ζ = 1": [43, 43, 49, 49, 68, 85, 89, 95, 100, 138, 140, 156, 186, 198, 221, 277, 298, 306, 334, 338, 339, 345, 372, 385, 414, 419, 441, 453, 464, 468, 481, 499, 514, 520, 584, 617]}, "(0, ζ, 0)": {"ζ = 0": [0, 0, 0, 9, 52, 69, 78, 94, 95, 96, 103, 174, 208, 214, 281, 299, 321, 325, 335, 341, 357, 359, 370, 383, 401, 420, 441, 459, 466, 470, 476, 478, 492, 527, 565, 609], "ζ = 1/2*": [-43, 25, 56, 59, 74, 82, 84, 97, 101, 106, 143, 164, 181, 210, 254, 283, 295, 302, 340, 341, 353, 362, 375, 380, 402, 422, 446, 454, 463, 474, 477, 496, 505, 517, 573, 613], "ζ = 7/12*": [-44, 29, 56, 57, 75, 83, 93, 98, 101, 108, 158, 159, 176, 209, 244, 276, 296, 301, 337, 343, 348, 365, 371, 380, 406, 421, 446, 453, 463, 472, 479, 499, 509, 515, 575, 614], "ζ = 1": [43, 43, 49, 49, 68, 85, 89, 95, 100, 138, 140, 156, 186, 198, 221, 277, 298, 306, 334, 338, 339, 345, 372, 385, 414, 419, 441, 453, 464, 468, 481, 499, 514, 520, 584, 617]}, "(0, 0, ζ)": {"ζ = 0": [0, 0, 0, 20, 22, 69, 78, 90, 95, 96, 104, 175, 214, 236, 281, 299, 321, 323, 335, 341, 357, 359, 370, 379, 384, 406, 420, 441, 459, 470, 476, 478, 492, 503, 609, 609], "ζ = 1/4*": [-56, 12, 15, 23, 70, 79, 81, 91, 95, 98, 107, 172, 216, 226, 289, 292, 317, 326, 333, 346, 356, 361, 369, 372, 387, 406, 415, 450, 453, 465, 478, 488, 495, 496, 608, 619], "ζ = 1/2": [-80, 15, 16, 27, 71, 79, 91, 92, 100, 109, 138, 156, 213, 218, 281, 294, 318, 328, 332, 350, 356, 361, 367, 368, 389, 406, 413, 447, 459, 466, 483, 483, 492, 500, 610, 626]}}, "density_of_states": {"bin_width_cm-1": 40, "percent_of_modes": [3, 10, 13, 3, 5, 6, 3, 6, 9, 9, 7, 11, 7, 3, 2, 3], "percent_imaginary": 0.3}, "mean_frequency_cm-1": null, "zero_point_energy_meV_per_atom": null, "vibrational_entropy_J_per_K_mol_atoms": null, "isochoric_heat_capacity_J_per_K_mol_atoms": null}, "ground_state": {"method": "r²SCAN", "program": "our DFT code", "energy_above_hull_meV_per_atom": 24, "magnetic_order": "antiferromagnetic"}, "notes_on_the_results": {"notes": ["There are imaginary modes at 1 of the 6 wavevectors that were calculated. The lowest calculated mode is 80i cm⁻¹ at q = (0, 0, 1/2). It has 45% of its kinetic energy on O, 37% on Ru and 17% on Mg, and moves the atoms mostly along b. O moves furthest. So the crystal would distort at 0 K, unless zero-point motion prevents it. Heat can make such a structure stable, which harmonic phonons can't show.", "The optical frequencies at Γ are without the shift of the longitudinal modes, which takes none above the highest.", "The sums over the modes don't count as values, since they need every mode to be real. With every imaginary mode, which is 0.3% of all, taken as a real one of the same size, the sums over the zone give a mean frequency of 294 cm⁻¹, a zero-point energy of 54.7 meV per atom, and at 298 K an entropy of 25.3 and a heat capacity of 20.4 J/(K·mol of atoms).", "The forces are those of its calculated antiferromagnetic order at 0 K.", "The remaining notes are on the crystal's structure and ground state.", "Started from a learned potential's guess instead, DFT relaxes the crystal into another form, with space group C2/m and 12.48 Å³ per atom, which is 98 meV per atom lower, and which the energy above the hull doesn't count.", "Without a U, the gap in r²SCAN of a compound with moments on an open d shell can be several times too narrow.", "The ground state leaves out spin–orbit coupling, which is strong on Ru, and can change or remove the moments, and with them the order and any gap."]}, "run_times": {"this_property": ["Our DFT code, r²SCAN single point, 99 runs (spin-polarised): from 68 s (24 atoms, 252 k-points) to 11 min (48 atoms, 126 k-points) on 16 vCPUs, summing to 5.0 h.", "Our DFT code, PBEsol+U single point (24 atoms, 36 k-points, spin-polarised): 16 s on 4 vCPUs (AMD EPYC).", "Our DFT code, PBEsol+U single point, 2 runs (24 atoms, spin-polarised): 16 s (147 k-points) and 28 s (192 k-points) on 16 vCPUs (AMD EPYC).", "Our DFT code, PBEsol+U relaxation (24 atoms, 72 k-points, spin-polarised, 7 steps): 53 s on 16 vCPUs (Intel Xeon).", "Our DFT code, PBEsol+U single point with band energies, 2 runs (24 atoms, 147 k-points, spin-polarised): 17 s (bands at 19 k-points) and 31 s (bands at 139 k-points) on 16 vCPUs (AMD EPYC).", "Our DFT code, PBEsol+U DFPT permittivity and Born charges with their ground state (24 atoms, 147 k-points, further k-points of its own for the field's response, spin-polarised): 3.2 min on 16 vCPUs (AMD EPYC).", "phonopy, phonon spectrum and thermal properties from given force constants (12 atoms): 11 s on 4 vCPUs (Intel Xeon).", "phonopy, phonon density of states from given force constants (12 atoms): 6 s on 4 vCPUs (Intel Xeon).", "phonopy, phonon dispersion from given force constants (12 atoms): 3 s on 4 vCPUs (Intel Xeon).", "Together these used 82 vCPU-hours."]}}